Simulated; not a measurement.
{"formula": "Tl2PdPt3S6", "space_group": "P-3m1", "property": "effective masses", "method": {"name": "r²SCAN without spin–orbit coupling or phonons, as the bare bands' conductivity masses, averaged over each edge's carriers at 300 K", "program": "The DFT code and BoltzTraP2 26.3.1", "known_error": "In our tests against HSE06 with spin–orbit coupling, r²SCAN's mean masses were 8% off for the electrons of 12 semiconductors and 13% off for the holes of nine, which were mostly too light."}, "notes": ["A carrier's mass is the harmonic mean over directions.", "The distance to the next band is the least at one k-point, among the states within 0.1 eV of the edge.", "Spin–orbit coupling on its heavy atoms can change the masses markedly.", "Coordinates of k are in the reciprocal axes of the conventional cell."], "caution": "Some of these results are doubtful; see the notes after them.", "structure": {"cell": {"a": 7.149, "c": 5.915}, "sites": [["Tl", "2d", "1/3", "2/3", 0.3795], ["Pd", "1a", 0, 0, 0], ["Pt", "3e", 0.5, 0, 0], ["S", "6i", 0.1706, 0.8294, 0.802]], "relaxed_in": "r²SCAN", "starting_structure": "a calculated one from the Open Quantum Materials Database"}, "values": {"electron_mass_mₑ": 0.36, "electron_masses_by_direction_mₑ": {"in the ab plane": 0.46, "along c": 0.26}, "electron_density_of_states_mass_mₑ": 1.3, "effective_density_of_conduction_states_at_300_K_per_cm3": 3.7e+19, "conduction_bottom_at": "near k = (0, 0.41, 0.07)", "distance_to_the_next_conduction_band_eV": 0.42, "hole_mass_mₑ": 0.44, "hole_masses_by_direction_mₑ": {"in the ab plane": 0.64, "along c": 0.27}, "hole_density_of_states_mass_mₑ": 1.7, "effective_density_of_valence_states_at_300_K_per_cm3": 5.5e+19, "valence_top_at": "M", "distance_to_the_next_valence_band_eV": 0.42}, "ground_state": {"method": "r²SCAN", "program": "dft", "energy_above_hull_meV_per_atom": 25, "magnetic_order": "none"}, "notes_on_the_results": {"notes": ["HSE06 puts the valence top near k = (0, 0, 0.36), so the holes' masses may differ from these.", "The remaining notes are on the crystal's structure and ground state.", "Without spin–orbit coupling, a narrow gap in r²SCAN of a compound of Sb, Te, Hg or Tl can be too wide as well as too narrow."]}, "run_times": {"this_property": ["r²SCAN single point with band energies (12 atoms, 150 k-points, bands at 31 k-points): 17 s on 4 vCPUs (Intel Xeon).", "r²SCAN single point with band energies, 5 runs (12 atoms, 150 k-points): from 11 s (bands at 199 k-points) to 26 s (bands at 320 k-points) on 16 vCPUs (Intel Xeon), summing to 90 s.", "BoltzTraP2, band interpolation and Boltzmann transport (12 atoms, 4 bands, 694 irreducible k-points): 18 s on 4 vCPUs (Intel Xeon).", "Together these used 26 vCPU-minutes."]}}